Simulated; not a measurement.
{"formula": "C10H12ClNO3S", "space_group": "P-1", "property": "spin–orbit splittings at the band edges", "method": {"name": "r²SCAN with spin–orbit coupling", "program": "dft", "known_error": "In our tests on 11 semiconductors with no atom heavier than tellurium, r²SCAN's split-off energies were typically 5% under the measured ones (in Carrier and Wei, arXiv:cond-mat/0403409), while its gaps are usually too narrow, and its spin splittings have had only one test against measurement (Sakano et al., arXiv:1205.3005)."}, "notes": ["The bands, and so the gap, were made self-consistent with spin–orbit coupling, with no atom moved.", "The crystal has an inversion, which with time reversal keeps every level twofold, so no band's spins are split.", "Coordinates of k are in the reciprocal axes of the conventional cell.", "The remaining notes are on the crystal's structure and ground state.", "In a crystal of molecules, the gap in r²SCAN+rVV10 was typically 35 to 45% narrower than by G₀W₀ in our tests."], "structure": {"cell": {"a": 8.127, "b": 8.633, "c": 8.852, "alpha": 92.37, "beta": 103.71, "gamma": 110.18}, "sites": [["C", "2i", -0.0077, 0.0208, 0.2145], ["C", "2i", 0.0279, 0.2242, 0.4279], ["C", "2i", 0.1041, 0.1553, 0.3295], ["C", "2i", 0.1584, 0.8423, 0.5895], ["C", "2i", 0.1936, 0.0451, 0.8023], ["C", "2i", 0.2118, 0.6887, 0.2008], ["C", "2i", 0.2682, 0.9764, 0.7042], ["C", "2i", 0.2933, 0.4499, 0.1335], ["C", "2i", 0.3148, 0.6704, 0.955], ["C", "2i", 0.336, 0.6331, 0.1232], ["H", "2i", 0.0519, 0.9692, 0.1381], ["H", "2i", 0.0717, 0.6391, 0.1276], ["H", "2i", 0.217, 0.7882, 0.514], ["H", "2i", 0.1733, 0.6121, 0.886], ["H", "2i", 0.277, 0.1483, 0.8936], ["H", "2i", 0.2141, 0.6472, 0.3157], ["H", "2i", 0.2573, 0.8243, 0.216], ["H", "2i", 0.3562, 0.8046, 0.9534], ["H", "2i", 0.4133, 0.0244, 0.7167], ["H", "2i", 0.3986, 0.6264, 0.8978], ["H", "2i", 0.4446, 0.5208, 0.3673], ["H", "2i", 0.4771, 0.698, 0.1926], ["O", "2i", 0.196, 0.3367, 0.0297], ["O", "2i", 0.3686, 0.1295, 0.2281], ["O", "2i", 0.4482, 0.2704, 0.4986], ["N", "2i", 0.3749, 0.4213, 0.2813], ["S", "2i", 0.3376, 0.2351, 0.3383], ["Cl", "2i", 0.1579, 0.3933, 0.571]], "relaxed_in": "r²SCAN+rVV10", "starting_structure": "a measured one from the Crystallography Open Database"}, "values": {"r²SCAN_gap_without_the_coupling_eV": 4.01, "r²SCAN_gap_with_the_coupling_eV": 4.01, "valence_top_at": "near k = (0.42, −0.33, 0)", "conduction_bottom_at": "zone-boundary point k = (0, 0.5, 0)", "valence_spin_splitting_meV": 0, "valence_spin_splitting_coefficient_α_eV_Å": 0, "conduction_spin_splitting_meV": 0, "conduction_spin_splitting_coefficient_α_eV_Å": 0}, "ground_state": {"method": "r²SCAN+rVV10", "program": "dft", "energy_above_hull_meV_per_atom": 245, "magnetic_order": "none"}, "notes_on_the_results": {"notes": ["Without the coupling, neither edge is a threefold level that lies clear of the other bands, so no split-off energy is given.", "The remaining notes are on the crystal's structure and ground state.", "Its volume ends 7% smaller than in the measured structure from which it began. The calculation leaves out thermal and zero-point expansion."]}, "run_times": {"this_property": ["r²SCAN single point, 2 runs (56 atoms): 7 s (18 k-points) and 32 s (80 k-points) on 16 vCPUs (Intel Xeon).", "r²SCAN single point with band energies, 2 runs (56 atoms, 18 k-points): 11 s (bands at 22 k-points) and 21 s (bands at 100 k-points) on 16 vCPUs (AMD EPYC).", "r²SCAN+SOC single point with band energies (56 atoms, 18 k-points, with a search for the band edges over many further k-points): 41 s on 16 vCPUs (Intel Xeon).", "Together these used 30 vCPU-minutes."]}}